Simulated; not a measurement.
{"formula": "Mg2Zn3SeS4", "space_group": "I-4m2", "property": "point defect", "of": {"defect": "Li on Mg's site"}, "method": {"name": "HSE06 supercell at one k-point, with the atoms held where r²SCAN left them after a search in PBEsol, and corrected for its size", "program": "VASP 6.6.1, with our DFT code for the band gap and the permittivities, and pydefect 0.10.1 for the correction", "known_error": "Only two deep acceptors' levels were checked, which were 0.06 and 0.13 eV deeper than measured; it binds localised holes less deeply than our study in r²SCAN, by up to 2 eV in the widest gaps."}, "notes": ["Charges from +1 to −1 were calculated, in a supercell of 90 atoms whose images lie 11.7 Å apart. There, at one mean-value k-point, away from Γ, VASP relaxed ten defect structures with PBEsol, and then, with r²SCAN, the best at each charge that the defect held. A relaxation stops, often at its first step in the second functional, once it is predicted to gain under 4 meV more in the first or 8 meV in the second, and that gain is counted. One that runs out of steps may have up to 50 meV left. The size correction (after Kumagai and Oba) uses a static permittivity of 7.5 to 7.9 by axis.", "Only the nearest neighbours are listed, so longer bonds may be left out.", "The remaining notes are on the crystal's structure and ground state.", "The gap in r²SCAN is typically 20 to 30% too narrow, by our tests."], "caution": "Some of these results are doubtful; see the notes after them.", "values": {"host_band_gap_eV": 3.53, "stable_charges": [0, -1], "further_charges_may_be_stable": true, "transition_levels": [{"charges": "0/-1", "above_valence_band_eV": 0.61, "below_conduction_band_eV": 2.92}]}, "structure": {"cell": {"a": 3.917, "c": 27.898}, "sites": [["Mg", "4e", 0, 0, 0.1925], ["Zn", "2a", 0, 0, 0], ["Zn", "4e", 0, 0, 0.4066], ["Se", "2c", 0, 0.5, 0.25], ["S", "4f", 0, 0.5, 0.0467], ["S", "4f", 0, 0.5, 0.6403]], "relaxed_in": "r²SCAN", "starting_structure": "a calculated one, made by putting other elements into a structure from the Materials Project or the Crystallography Open Database and relaxing it with the learned potential PET-OMat"}, "ground_state": {"method": "r²SCAN", "program": "our DFT code", "energy_above_hull_meV_per_atom": 41, "magnetic_order": "none"}, "notes_on_the_results": {"notes": ["VASP then ran HSE06 on two of the defect's structures and on the perfect cell, with the atoms held. Those are the states that were stable in r²SCAN or might become so, and the hybrid hasn't tested any other charge. The valence-band top is the perfect cell's highest level, moved by r²SCAN's step from its k-point to the true top, and the gap of 3.5 eV is HSE06's by our DFT code.", "As the Fermi level rises through the gap, the defect's charge goes from 0 to −1. (0/−1) lies 0.61 eV above the valence-band top and 2.92 eV below the conduction-band bottom. No positive state was found to be stable in the gap (but no starting structure put a second hole into the first one's distortion).", "Counting from the valence-band top, the study from r²SCAN's energies, in the same gap, has (0/−1) at 1.02 eV. That study's energy at a charge of 0 isn't plain r²SCAN's, whose self-interaction tends to spread a carrier. The trapped hole's energy is taken from its orbital, as calculated in the same structure without that carrier.", "At a charge of −1, it has 2 S at 2.40 Å and 2 Se at 2.48 Å, where Mg had 2 S at 2.44 Å and 2 Se at 2.53 Å. At a charge of 0, with one unpaired electron and 82% of the atoms' spin on two Se, it has 2 S at 2.32 Å and 2 Se at 2.60 Å, where Mg had 2 S at 2.44 Å and 2 Se at 2.53 Å, and lies 0.3 Å off the site.", "With self-interaction taken out, the study in r²SCAN traps a hole 1.02 eV from the valence-band top, at a charge of 0. Methods can differ by half an eV or more on such a carrier, even on one structure.", "HSE06 often makes so wide a gap too narrow, by a few tenths of an eV or, in the widest, by over 2 eV, so levels may lie further from one edge or both than is given, and one just inside the true gap may be missed."]}, "run_times": {"this_property": ["Our DFT code, r²SCAN single point (10 atoms, 49 k-points): 7 s on 4 vCPUs (AMD EPYC).", "Our DFT code, HSE06 single point with band energies (10 atoms, 49 k-points, bands at 2 k-points): 62 s on 16 vCPUs (AMD EPYC).", "Our DFT code, r²SCAN single point with band energies (10 atoms, 144 k-points, bands at 4 k-points): 10 s on 4 vCPUs (AMD EPYC).", "Our DFT code, r²SCAN DFPT Γ-point phonons, permittivity and Born charges with their ground state (10 atoms, 81 k-points, further k-points of its own for the field's response): 51 s on 4 vCPUs (AMD EPYC 9R45).", "pydefect, finite-size charge corrections, 18 runs: 2 to 5 s each on 4 vCPUs (AMD EPYC), summing to 50 s.", "Its runs, timed or not, include those on the perfect crystal, and the semilocal search for the defect's structures."]}}